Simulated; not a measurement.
{"formula": "Ti4NbAl3", "space_group": "P4/mmm", "property": "Bader charges", "method": {"name": "r²SCAN, with Bader's analysis of the density", "program": "our DFT code", "known_error": "In our tests on over 100 crystals, our DFT code's and VASP's mean charges of an element differed by 0.01 e in the median, and by about 0.3 e at most, in perchlorates, where our DFT code's match a calculation with all the electrons."}, "notes": ["Sites are numbered by element in the order of the structure's list, and are given only where an element's atoms differ by 0.05 e or more.", "A Bader charge is not an oxidation state: in a salt it's usually smaller, and in an alloy it also counts how the atoms share the space.", "Our own script averages the atoms' charges, and gives any maximum of the density on a bond between two like atoms of a non-metal or metalloid to those atoms.", "Electrons between the atoms, as in an electride, count as an atom's unless the density has a maximum there."], "values": {"mean_charges_e": {"Ti": 0.83, "Nb": -0.82, "Al": -0.84}, "charges_of_unlike_sites_e": {"Al1": -0.81, "Al2": -0.7, "Al3": -0.99}, "mean_basin_volumes_Å3": {"Ti": 12.7, "Nb": 21.7, "Al": 19.5}}, "structure": {"cell": {"a": 4.327, "c": 7}, "sites": [["Ti", "4i", 0, 0.5, 0.2473], ["Nb", "1a", 0, 0, 0], ["Al", "1b", 0, 0, 0.5], ["Al", "1c", 0.5, 0.5, 0], ["Al", "1d", 0.5, 0.5, 0.5]], "relaxed_in": "r²SCAN", "starting_structure": "a calculated one from the Alexandria database"}, "ground_state": {"method": "r²SCAN", "program": "our DFT code", "energy_above_hull_meV_per_atom": 25, "magnetic_order": "none"}, "run_times": {"this_property": ["Our DFT code, r²SCAN single point with Bader charges (8 atoms, 640 k-points): 36 s on 4 vCPUs (AMD EPYC)."]}}